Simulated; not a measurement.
{"formula": "MoPd4Cu", "space_group": "Pmmm", "property": "optical response and colour of a metal", "method": {"name": "r²SCAN", "program": "dft", "known_error": "In our tests on 21 metals, its reflectance near 633 nm missed the measured one by 4 percentage points in the median, but by 19 to 28 in copper, TiN and AuAl₂, and in an earlier test by 38 in VN."}, "notes": ["The spectrum is that of independent particles, without local fields or spin–orbit coupling. The free electrons' damping isn't calculated, but taken as 0.1 eV. The transitions between bands are smeared by 0.1 eV, and their lifetimes, which would smooth peaks and dips, are left out.", "A reflectance is a flat surface's at normal incidence, and the colour is that of its mirror reflection in daylight. They and ε are means over polarisations. The film is free-standing and has that mean ε, and the sunlight is AM1.5G. The sphere is far smaller than the wavelength, and a value for a range is a mean over photon energy.", "The lowest plasmon is taken as the first energy at which ε₁ rises through zero with an ε₂ under 2, or under 5 if that zero is sharp. The strongest peak of energy loss can lie far higher. Over 8 eV ε₁ often grazes zero, so the plasmon can be many eV wide, and another zero could have counted. Its energy hasn't been tested against measurement."], "structure": {"cell": {"a": 2.738, "b": 3.916, "c": 8.063}, "sites": [["Mo", "1a", 0, 0, 0], ["Pd", "2q", 0, 0, 0.3345], ["Pd", "2t", 0.5, 0.5, 0.167], ["Cu", "1h", 0.5, 0.5, 0.5]], "relaxed_in": "r²SCAN", "starting_structure": "a calculated one from the Alexandria database"}, "values": {"unscreened_plasma_energy_of_free_electrons_eV": 5.13, "least_unscreened_plasma_energy_over_polarisations_eV": 4.23, "polarisation_of_plasmon_and_onset": "along a", "lowest_plasmon_eV": 9.18, "interband_onset_eV": null, "reflectance_percent": {"450 nm": 70, "550 nm": 69, "633 nm": 67, "650 nm": 66}, "permittivity_at_633_nm": {"ε1": -7.8, "ε2": 37}, "interband_ε2": {"0.5 eV": 58, "0.75 eV": 52, "1 eV": 66, "1.25 eV": 51, "1.5 eV": 43, "2 eV": 37, "3 eV": 16, "5 eV": 5.5}, "plasmonic_quality_−ε1/ε2_at_633_nm": 0.21, "colour_CIELAB": {"L*": 86, "a*": -1, "b*": -1, "C*": 1}, "sunlight_absorbed_by_an_opaque_piece_percent": 31, "daylight_through_a_10_nm_film_percent": 11, "width_of_hyperbolic_range_eV": 0.0, "absorption_of_a_small_sphere_in_water_um2_per_um3": {"400 to 700 nm": 9.1, "700 to 1350 nm": 3.0}, "mean_interband_ε2_from_800_to_2500_nm": 54}, "ground_state": {"method": "r²SCAN", "program": "dft", "energy_above_hull_meV_per_atom": 22, "magnetic_order": "none"}, "notes_on_the_results": {"notes": ["The free electrons' plasma energy is 5.13 eV (6.3 along a, 4.6 along b and 4.2 along c). The plasmon is given for light polarised along a, where the crystal conducts best. With the transitions between bands, the lowest plasmon lies at 9.18 eV, where that polarisation's ε₁ rises through zero and ε₂, with the free electrons' part, is 1.7.", "Up to 8 eV, the mean ε₂ of the transitions between bands has a local peak of 66 at 1.0 eV. For light polarised along a, the ε₂ of the transitions between bands is already over 1 at 0.3 eV, the lowest energy that is looked at, so no onset is given. A clear window, in which it stays under 1 just above the plasmon, is looked for only where the plasmon lies under 5 eV.", "At 633 nm, depending on the polarisation, it reflects 63% along a, 67% along b and 69% along c, a contrast of 6 points.", "The absorption of a small sphere of it in water has no strong, clear peak between 0.5 and 5 eV, but rises to 94 μm² per μm³ by 5 eV. The sphere's plasmon needs ε₁ near −3.5 and a small ε₂.", "From 0.59 eV to 1.67 eV, ε₁ is negative for one polarisation and positive for another. But to count as hyperbolic it has to be larger in size than ε₂ in both, and no such range is 0.05 eV wide. Within that stretch it comes nearest at 0.76 eV, where ε is −35 + 66i along a, −5.8 + 55i along b and 29 + 54i along c."]}, "run_times": {"this_property": ["r²SCAN single point with independent-particle optics (6 atoms, 672 k-points, 336-point k-mesh for the optics, 109 bands, k·p interpolation between the k-points): 87 s on 4 vCPUs (AMD EPYC)."]}}